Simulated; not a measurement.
{"formula": "RbCdBr2F", "space_group": "P2_1/m", "property": "spin–orbit splittings at the band edges", "method": {"name": "r²SCAN with spin–orbit coupling", "program": "dft", "known_error": "In our tests on 11 semiconductors with no atom heavier than tellurium, r²SCAN's split-off energies were typically 5% under the measured ones (in Carrier and Wei, arXiv:cond-mat/0403409), while its gaps are usually too narrow, and its spin splittings have had only one test against measurement (Sakano et al., arXiv:1205.3005)."}, "notes": ["The bands, and so the gap, were made self-consistent with spin–orbit coupling, with no atom moved.", "The crystal has an inversion, which with time reversal keeps every level twofold, so no band's spins are split.", "Coordinates of k are in the reciprocal axes of the conventional cell.", "The remaining notes are on the crystal's structure and ground state.", "The gap of a halide in r²SCAN+rVV10 is typically 25 to 35% too narrow, by our tests."], "structure": {"cell": {"a": 7.759, "b": 4.202, "c": 8.624, "beta": 104.94}, "sites": [["Rb", "2e", 0.1314, 0.25, 0.3464], ["Cd", "2e", 0.351, 0.25, 0.8161], ["Br", "2e", 0.5874, 0.25, 0.3669], ["Br", "2e", 0.716, 0.25, -0.0228], ["F", "2e", 0.081, 0.25, 0.6748]], "relaxed_in": "r²SCAN+rVV10", "starting_structure": "a calculated one from the Alexandria database"}, "values": {"r²SCAN_gap_without_the_coupling_eV": 3.61, "r²SCAN_gap_with_the_coupling_eV": 3.57, "valence_top_at": "near k = (0.25, 0.19, 0)", "conduction_bottom_at": "Γ", "valence_spin_splitting_meV": 0, "valence_spin_splitting_coefficient_α_eV_Å": 0, "conduction_spin_splitting_meV": 0, "conduction_spin_splitting_coefficient_α_eV_Å": 0}, "ground_state": {"method": "r²SCAN+rVV10", "program": "dft", "energy_above_hull_meV_per_atom": 41, "magnetic_order": "none"}, "notes_on_the_results": {"notes": ["Without the coupling, neither edge is a threefold level that lies clear of the other bands, so no split-off energy is given."]}, "run_times": {"this_property": ["r²SCAN single point, 2 runs (10 atoms): 14 s (36 k-points) and 14 s (144 k-points) on 4 vCPUs (Intel Xeon).", "r²SCAN single point with band energies (10 atoms, 36 k-points, bands at 97 k-points): 18 s on 16 vCPUs (Intel Xeon).", "r²SCAN single point with band energies (10 atoms, 36 k-points, bands at 28 k-points): 10 s on 4 vCPUs (Intel Xeon).", "r²SCAN+SOC single point with band energies (10 atoms, 36 k-points, with a search for the band edges over many further k-points): 6 s on 16 vCPUs (AMD EPYC).", "Together these used 8.9 vCPU-minutes."]}}